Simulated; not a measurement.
{"formula": "Cu3SbSe3", "space_group": "Pnma", "property": "the gap and the moments in a hybrid functional", "method": {"name": "a hybrid functional, starting from the crystal as relaxed in r²SCAN", "program": "dft", "settings": {"hybrid": "r2SCAN0"}, "run_in": "r²SCAN0", "as_run": ["The DFT code calculated the crystal as relaxed in r²SCAN, with no atom moved, in r²SCAN0, which has 25% exact exchange at every range, with the rest of exchange and correlation from r²SCAN."], "in_general": "Bands and any moments are made self-consistent in the hybrid from the ground state's magnetic order, with atoms held and without spin–orbit coupling. The less a crystal screens, the more exact exchange it needs. In our tests against 125 nonmagnetic solids' measured gaps, HSE06 was mostly nearer where PBE0 gave under 5 eV, which averaged 0.5 too wide. PBE0 was nearer above. Beyond 6.5 eV both fell short. The DFT code gives the levels and the moments, and our own scripts find the band edges among them."}, "notes": ["The DFT code calculated the crystal as relaxed in r²SCAN, with no atom moved, in r²SCAN0, which has 25% exact exchange at every range, with the rest of exchange and correlation from r²SCAN."], "values": {"band_gap_by_r²SCAN0_in_eV": 2.12}, "structure": {"cell": {"a": 8.017, "b": 10.604, "c": 6.829}, "sites": [["Cu", "4c", 0.209, 0.25, 0.0532], ["Cu", "8d", 0.1034, 0.0508, 0.2269], ["Sb", "4c", 0.2472, 0.25, 0.6165], ["Se", "4c", 0.0089, 0.25, 0.3555], ["Se", "8d", 0.1576, 0.0598, 0.8449]], "relaxed_in": "r²SCAN", "starting_structure": "a measured one from the Crystallography Open Database"}, "notes_on_the_results": {"notes": ["Band gap (r²SCAN0): 2.12 eV, indirect, from Γ to a point near k = (0, 0.23, 0.27). At their nearest, the two edges' k-points lie 0.28 Å⁻¹ apart. The least direct gap is 2.34 eV, at a point near k = (0.16, 0, 0). r²SCAN's own gap is 0.73 eV, from Γ to the zone-boundary point k = (0, 0.5, 0.5), and its least direct gap is 0.89 eV. Here k is in the reciprocal axes of the conventional cell."]}, "run_times": {"this_calculation": ["r²SCAN0 single point (28 atoms, 36 k-points): 55 s on 32 vCPUs (AMD EPYC).", "r²SCAN0 single point with band energies (28 atoms, 36 k-points, bands at 8 k-points): 2.4 min on 32 vCPUs (AMD EPYC).", "Together these used 1.8 vCPU-hours."]}}